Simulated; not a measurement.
{"formula": "Y5Ru4Cu", "space_group": "P4/mmm", "property": "Bader charges", "method": {"name": "r²SCAN, with Bader's analysis of the density", "program": "our DFT code", "known_error": "In our tests on over 100 crystals, our DFT code's and VASP's mean charges of an element differed by 0.01 e in the median, and by about 0.3 e at most, in perchlorates, where our DFT code's match a calculation with all the electrons."}, "notes": ["Sites are numbered by element in the order of the structure's list, and are given only where an element's atoms differ by 0.05 e or more.", "A Bader charge is not an oxidation state: in a salt it's usually smaller, and in an alloy it also counts how the atoms share the space.", "Our own script averages the atoms' charges, and gives any maximum of the density on a bond between two like atoms of a non-metal or metalloid to those atoms.", "Electrons between the atoms, as in an electride, count as an atom's unless the density has a maximum there."], "structure": {"cell": {"a": 3.408, "c": 17.064}, "sites": [["Y", "1a", 0, 0, 0], ["Y", "2g", 0, 0, 0.1972], ["Y", "2g", 0, 0, 0.3935], ["Ru", "2h", 0.5, 0.5, 0.0993], ["Ru", "2h", 0.5, 0.5, 0.3008], ["Cu", "1d", 0.5, 0.5, 0.5]], "relaxed_in": "r²SCAN", "starting_structure": "a calculated one from the Alexandria database"}, "values": {"mean_charges_e": {"Y": 1.5, "Ru": -1.59, "Cu": -1.17}, "charges_of_unlike_sites_e": {"Ru1": -1.53, "Ru2": -1.64}, "mean_basin_volumes_Å3": {"Y": 14.8, "Ru": 25.2, "Cu": 23.3}}, "ground_state": {"method": "r²SCAN", "program": "our DFT code", "energy_above_hull_meV_per_atom": 20, "magnetic_order": "none"}, "run_times": {"this_property": ["Our DFT code, r²SCAN single point with Bader charges (10 atoms, 400 k-points): 27 s on 4 vCPUs (AMD EPYC)."]}}